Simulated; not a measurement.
{"formula": "CuScF5", "space_group": "C2/c", "property": "effective masses", "method": {"name": "r²SCAN without spin–orbit coupling or phonons, as the bare bands' conductivity masses, averaged over each edge's carriers at 300 K", "program": "The DFT code and BoltzTraP2 26.3.1", "known_error": "We have no test on magnets or on bands as narrow as its electrons' and holes', whose masses depend strongly on the functional, and whose real carriers often hop as small polarons."}, "notes": ["A carrier's mass is the harmonic mean over directions.", "The distance to the next band is the least at one k-point, among the states within 0.1 eV of the edge.", "The moments are held in their order, which a real crystal may have lost at 300 K. Another order, even of nearly the same energy, can halve or double a heavy mass.", "Values are capped at 50 mₑ. A heavier mass is only rough, and the interpolation's noise can make it far too light.", "Coordinates of k are in the reciprocal axes of the conventional cell.", "The remaining notes are on the crystal's structure and ground state.", "r²SCAN can choose the wrong magnetic order, or give one to a crystal that really has none."], "caution": "Some of these results are doubtful; see the notes after them.", "structure": {"cell": {"a": 8.229, "b": 6.948, "c": 6.753, "beta": 111.52}, "sites": [["Cu", "4a", 0, 0, 0], ["Sc", "4e", 0, 0.445, 0.25], ["F", "4e", 0, 0.1321, 0.25], ["F", "8f", 0.015, 0.3335, 0.9582], ["F", "8f", 0.2394, 0.0494, 0.6353]], "relaxed_in": "r²SCAN", "starting_structure": "a calculated one from the Alexandria database"}, "values": {"electron_mass_mₑ": 35, "electron_masses_by_direction_mₑ": {"at 2° from [101]": 19, "at 14° from [10−1]": 33, "along b": "over 50"}, "electron_density_of_states_mass_mₑ": 31, "effective_density_of_conduction_states_at_300_K_per_cm3": 4.3e+21, "conduction_bottom_at": "near k = (0.73, 0.07, −0.33)", "distance_to_the_next_conduction_band_of_its_spin_eV": 3.36, "hole_mass_mₑ": 7.1, "hole_masses_by_direction_mₑ": {"along b": 2.5, "at 17° from the normal to the ab plane": "over 50", "at 17° from a": "over 50"}, "hole_density_of_states_mass_mₑ": 15, "effective_density_of_valence_states_at_300_K_per_cm3": 1.5e+21, "valence_top_at": "zone-boundary point k = (0.5, 0.5, 0)", "distance_to_the_next_valence_band_of_its_spin_eV": 0.61}, "ground_state": {"method": "r²SCAN", "program": "dft", "energy_above_hull_meV_per_atom": 33, "magnetic_order": "antiferromagnetic"}, "notes_on_the_results": {"notes": ["Electrons, whose edge lies at a point near k = (0.73, 0.07, −0.33): 18.8 mₑ at 2° from [101], 32.9 at 14° from [10−1] and 380 along b, with a harmonic mean of 34.8. Their density-of-states mass, with all bands and valleys, is 31.1 mₑ. At the edge's own wavevector, the next band of its spin lies 3.53 eV higher. Among the states within 0.1 eV of the edge, that vertical distance falls to about 3.36 eV.", "Holes, whose edge lies at the zone-boundary point k = (0.5, 0.5, 0): 2.45 mₑ along b, 140 at 17° from the normal to the ab plane and 170 at 17° from a, with a harmonic mean of 7.11. Their density-of-states mass, with all bands and valleys, is 15.3 mₑ. At the edge's own wavevector, the next band of its spin lies 0.69 eV lower. Among the states within 0.1 eV of the edge, that vertical distance falls to about 0.61 eV.", "HSE06 puts the conduction bottom at zone-boundary point k = (0.5, 0.5, 0), so the electrons' masses may differ from these.", "The gap of these bands, 1.75 eV, is well under HSE06's, 5.15, but HSE06 can overstate the gaps of such compounds, so either may be the nearer.", "The remaining notes are on the crystal's structure and ground state.", "Without a U, the gap in r²SCAN of a compound with moments on an open d shell can be several times too narrow."]}, "run_times": {"this_property": ["r²SCAN single point with band energies, 5 runs (14 atoms, 243 k-points, spin-polarised): from 20 s (bands at 1 k-point) to 38 s (bands at 320 k-points) on 16 vCPUs (AMD EPYC), summing to 2.4 min.", "BoltzTraP2, band interpolation and Boltzmann transport (14 atoms, 4 bands, 416 irreducible k-points): 5 s on 4 vCPUs (AMD EPYC).", "Together these used 39 vCPU-minutes."]}}